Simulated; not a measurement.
{"material": "amorphous SiO₂/largely crystalline HfO₂ with an oxide layer of 75% Ca and 25% Na", "family": "dipole layers between amorphous silica and largely crystalline hafnia", "design": {"dopant": "Ca", "codopant": "Na", "share": 25}, "added_cations_1e14_per_cm2": {"Ca": 5.44, "Na": 1.81}, "method": "Learned potentials made this structure. NEP89 quenched the two films, and PET-MAD relaxed them, and then, with every mass set to 25 u, melted the middle of the stack at 5000 K, held it at 3200 K for 4.5 ps, cooled it to 1400 K in 9 ps and then to 100 K, and relaxed it. r²SCAN at 500 eV (PAW, Γ point, dipole correction) then relaxed it for up to 12 steps, towards 0.12 eV/Å. Atoms tagged 0 stayed where the potentials put them, and those tagged 2 moved as one body. The undoped stacks' and crystalline oxides' values were calculated beforehand in the DFT code, with the same PAW files. A threshold shift is the vacuum step of a blank, which is the same stack with a layer of HfO₂, less this stack's.", "check_against_measurements": "This method missed its check: for six elements, differences between mean shifts were 0.32 V off, where 0.25 was allowed and predicting no change gives 0.44. That supports a large change's direction, and not its size. The other quantities are unchecked. No measured shift was compared for Ca. No measured shift was compared for Na.", "limits": "There is no silicon channel, gate metal or fixed charge, and the layer was put at the interface by hand. The potentials have no explicit long-range electrostatics. PET-MAD's energies favour large dipoles more than r²SCAN's do, so it probably exaggerates differences between layers. The slab's free faces can set its gap. The melt's height is fixed by an assumed volume for each oxide, which the added thickness mostly repeats.", "note": "This is one small glass. Its step scatters from glass to glass by 0.6 to 1.2 V, depending on the layer, so only the mean of many is a prediction. A state's shares are as the DFT code divides it among the atoms, and another division would give other shares.", "zero_of_the_shifts": "The blank only adds HfO₂ to HfO₂, which should shift nothing, yet its vacuum step lies 0.26 ± 0.05 V from that of the stack with no layer, for an unknown cause. So the zero of these shifts is unsure by about that much, and those from the blank were mostly more negative than the measured ones.", "threshold_shift_of_all_cells_V": {"mean": -1.138, "standard_error": 0.086, "cells": 128, "mean_from_the_stack_with_no_layer": -0.874}, "r2SCAN": {"vacuum_step_hafnia_less_silica_eV": 0.544, "slab_gap_eV": 3.353, "highest_filled_state_shares": {"Si": 0.0, "O": 0.93, "Hf": 0.04, "Na": 0.02, "Ca": 0.01}, "lowest_empty_state_shares": {"Si": 0.35, "O": 0.62, "Hf": 0.0, "Na": 0.0, "Ca": 0.02}, "threshold_shift_V": -1.165, "largest_force_left_eV_per_angstrom": 0.088, "dopants": {"Ca": {"effective_coordination_number": 4.47, "oxygen_bond_angstrom": 2.332, "share_of_its_oxygens_on_Si": 0.45, "share_of_its_oxygens_on_Hf": 0.55}, "Na": {"effective_coordination_number": 3.94, "oxygen_bond_angstrom": 2.399, "share_of_its_oxygens_on_Si": 0.55, "share_of_its_oxygens_on_Hf": 0.55}}, "Si_O_Si_bridges": 44, "oxygens_on_one_Si": 8, "O_O_bonds": 0}, "structure_from_the_learned_potentials": {"cell_angstrom": [10.5, 10.5, 29.0], "elements": "Si O O Si Si O O O O Si O O O Si O Si O Si O O O O Si O Si Si Si Si O O Si O O O Si Si Si Si O O O O Si O O O Si O O O O O O O O Si O O O O O O O O O Si O Si O Si O Si O O O Hf O O Hf O Hf Hf Hf O O Hf Hf O Hf O O O Hf O Hf O O O O O Hf Hf O O Hf O Hf O O O O O O Hf Hf O O Hf O O O O O Hf O Hf O O O Hf O Hf O O O Hf Hf O O Hf O O O O Na Ca O Ca O Ca Ca Na O O Ca O Ca O O", "tags": "011110101110101011011100011100110011010010000101001111111101111000100001212211212121211222211211112122212211112111122122121122222212211212112121111111111111111", "positions_angstrom": [[6.169, 8.598, 8.78], [0.217, 0.359, 12.174], [9.792, 3.149, 10.048], [9.622, 10.16, 11.213], [8.102, 4.034, 13.869], [3.147, 6.063, 7.021], [2.876, 5.308, 11.42], [7.966, 6.501, 6.277], [5.448, 8.174, 10.177], [8.122, 8.037, 12.534], [10.085, 1.489, 14.528], [3.481, 0.656, 8.44], [7.375, 2.561, 13.906], [1.668, 5.991, 7.711], [6.49, 8.057, 12.631], [1.436, 3.488, 6.412], [2.4, 9.517, 13.258], [3.122, 0.464, 13.204], [7.749, 8.847, 8.971], [1.962, 4.079, 16.083], [5.148, 1.277, 10.46], [1.529, 7.534, 11.647], [9.06, 3.06, 6.757], [9.16, 4.525, 7.402], [2.323, 1.757, 8.628], [10.087, 3.916, 11.448], [4.281, 4.933, 12.136], [1.661, 6.182, 10.766], [2.502, 4.258, 5.398], [5.231, 5.897, 5.621], [8.878, 7.904, 9.691], [8.795, 4.222, 12.362], [0.892, 1.212, 9.15], [1.892, 6.64, 9.191], [5.361, 7.466, 11.634], [0.505, 1.591, 13.241], [6.396, 6.218, 6.765], [2.451, 7.93, 12.93], [6.425, 4.864, 7.702], [9.197, 1.808, 7.791], [9.147, 4.207, 15.096], [5.918, 7.503, 7.62], [6.14, 3.351, 7.125], [2.119, 2.193, 7.076], [5.834, 2.175, 8.194], [2.992, 2.79, 9.716], [3.899, 4.96, 6.048], [5.43, 5.848, 11.442], [10.445, 3.09, 5.817], [4.702, 3.563, 6.376], [2.021, 7.142, 14.257], [2.936, 1.067, 11.677], [0.34, 5.281, 11.002], [0.552, 2.984, 12.391], [6.995, 5.243, 13.934], [3.834, 2.176, 10.966], [4.501, 3.334, 11.86], [8.966, 0.77, 10.229], [7.493, 2.953, 6.242], [4.366, 5.073, 13.75], [8.394, 7.249, 11.105], [10.055, 8.941, 10.212], [2.024, 1.466, 13.944], [9.209, 6.753, 8.608], [0.376, 6.528, 6.79], [5.028, 0.92, 8.859], [8.378, 9.679, 12.168], [9.854, 1.72, 9.273], [5.696, 10.062, 8.359], [9.309, 6.097, 7.16], [1.32, 4.409, 7.771], [5.628, 5.508, 14.786], [7.334, 10.074, 21.784], [7.194, 8.638, 17.974], [2.08, 2.339, 23.549], [5.585, 3.71, 22.074], [0.268, 5.841, 17.636], [8.758, 9.871, 16.169], [3.836, 6.294, 23.177], [3.886, 3.383, 17.957], [2.084, 3.709, 22.076], [5.568, 10.01, 18.477], [9.084, 8.96, 22.077], [0.285, 8.62, 17.969], [5.587, 5.148, 23.6], [7.315, 2.078, 19.462], [0.341, 7.272, 19.432], [7.333, 7.548, 21.592], [0.336, 6.295, 23.177], [0.331, 7.547, 21.592], [9.084, 7.59, 23.55], [5.589, 8.665, 19.998], [2.084, 9.919, 18.147], [5.586, 10.399, 23.599], [2.121, 4.62, 18.048], [2.034, 6.132, 19.558], [7.45, 3.372, 17.861], [9.058, 3.467, 19.941], [2.081, 7.589, 23.552], [7.155, 0.714, 17.866], [2.083, 8.959, 22.078], [7.336, 6.295, 23.176], [3.829, 7.547, 21.593], [3.769, 5.934, 17.736], [0.334, 1.046, 23.174], [0.334, 10.073, 21.786], [0.302, 2.002, 19.485], [5.586, 6.156, 19.54], [2.063, 0.936, 19.636], [7.459, 5.946, 17.752], [0.33, 2.297, 21.59], [5.53, 7.038, 15.266], [0.19, 3.277, 17.92], [9.09, 4.683, 18.259], [7.346, 7.267, 19.457], [9.084, 10.398, 23.6], [3.828, 2.297, 21.591], [5.594, 4.69, 18.064], [0.336, 4.824, 21.787], [2.085, 10.398, 23.601], [2.064, 3.449, 19.849], [5.582, 2.34, 23.545], [2.098, 8.641, 19.898], [3.796, 7.226, 19.452], [2.087, 5.147, 23.602], [3.835, 1.046, 23.175], [9.081, 2.34, 23.546], [3.834, 4.823, 21.786], [5.582, 7.59, 23.548], [9.084, 3.711, 22.074], [9.035, 0.924, 19.613], [7.335, 1.046, 23.173], [3.834, 10.073, 21.787], [0.308, 0.656, 17.842], [3.925, 0.637, 17.966], [5.584, 8.961, 22.076], [3.816, 2.054, 19.476], [7.33, 2.299, 21.59], [5.642, 3.47, 19.844], [9.084, 9.906, 18.13], [9.085, 5.149, 23.6], [9.029, 8.652, 19.896], [7.335, 4.826, 21.784], [3.941, 8.622, 17.994], [0.184, 9.387, 15.045], [8.209, 1.72, 15.901], [5.586, 0.923, 19.895], [6.522, 0.993, 12.613], [3.988, 7.744, 12.416], [1.17, 1.901, 16.149], [7.648, 7.779, 15.858], [3.934, 3.119, 15.345], [8.88, 7.661, 13.864], [2.169, 9.833, 16.204], [0.541, 5.486, 15.183], [4.622, 0.628, 13.673], [3.493, 7.866, 15.925], [5.56, 4.471, 16.012], [9.119, 6.121, 19.688]]}, "structure_after_r2SCAN": {"cell_angstrom": [10.5, 10.5, 29.0], "elements": "Si O O Si Si O O O O Si O O O Si O Si O Si O O O O Si O Si Si Si Si O O Si O O O Si Si Si Si O O O O Si O O O Si O O O O O O O O Si O O O O O O O O O Si O Si O Si O Si O O O Hf O O Hf O Hf Hf Hf O O Hf Hf O Hf O O O Hf O Hf O O O O O Hf Hf O O Hf O Hf O O O O O O Hf Hf O O Hf O O O O O Hf O Hf O O O Hf O Hf O O O Hf Hf O O Hf O O O O Na Ca O Ca O Ca Ca Na O O Ca O Ca O O", "tags": "011110101110101011011100011100110011010010000101001111111101111000100001212211212121211222211211112122212211112111122122121122222212211212112121111111111111111", "positions_angstrom": [[6.169, 8.598, 8.78], [0.216, 0.368, 12.094], [9.748, 3.158, 10.002], [9.621, 10.138, 11.177], [7.986, 3.992, 13.772], [3.147, 6.063, 7.021], [2.82, 5.272, 11.34], [7.966, 6.501, 6.277], [5.435, 8.194, 10.164], [8.115, 7.973, 12.492], [10.03, 1.503, 14.416], [3.481, 0.656, 8.44], [7.311, 2.504, 13.758], [1.668, 5.991, 7.711], [6.48, 8.047, 12.591], [1.436, 3.488, 6.412], [2.321, 9.516, 13.132], [3.07, 0.439, 13.127], [7.749, 8.847, 8.971], [1.78, 4.059, 15.85], [5.15, 1.272, 10.453], [1.486, 7.544, 11.562], [9.06, 3.06, 6.757], [9.16, 4.525, 7.402], [2.323, 1.757, 8.628], [10.047, 3.925, 11.402], [4.228, 4.935, 12.05], [1.615, 6.171, 10.738], [2.502, 4.258, 5.398], [5.231, 5.897, 5.621], [8.874, 7.9, 9.68], [8.76, 4.221, 12.309], [0.892, 1.212, 9.15], [1.892, 6.64, 9.191], [5.328, 7.463, 11.61], [0.477, 1.601, 13.159], [6.396, 6.218, 6.765], [2.392, 7.93, 12.85], [6.425, 4.864, 7.702], [9.197, 1.808, 7.791], [8.951, 4.201, 15.052], [5.918, 7.503, 7.62], [6.14, 3.351, 7.125], [2.119, 2.193, 7.076], [5.834, 2.175, 8.194], [3.012, 2.806, 9.675], [3.899, 4.96, 6.048], [5.376, 5.855, 11.361], [10.445, 3.09, 5.817], [4.702, 3.563, 6.376], [1.914, 7.112, 14.129], [2.907, 1.066, 11.601], [0.282, 5.294, 10.95], [0.536, 2.989, 12.305], [6.852, 5.18, 13.755], [3.831, 2.178, 10.941], [4.49, 3.342, 11.811], [8.956, 0.748, 10.198], [7.493, 2.953, 6.242], [4.221, 5.1, 13.65], [8.371, 7.21, 11.058], [10.057, 8.926, 10.174], [1.999, 1.474, 13.85], [9.209, 6.753, 8.608], [0.376, 6.528, 6.79], [5.028, 0.92, 8.859], [8.405, 9.614, 12.141], [9.854, 1.72, 9.273], [5.696, 10.062, 8.359], [9.309, 6.097, 7.16], [1.32, 4.409, 7.771], [5.516, 5.45, 14.655], [7.141, 9.95, 21.538], [7.02, 8.549, 17.755], [1.887, 2.215, 23.304], [5.391, 3.586, 21.829], [0.077, 5.776, 17.403], [8.574, 9.794, 15.943], [3.643, 6.17, 22.932], [3.68, 3.296, 17.708], [1.89, 3.585, 21.831], [5.386, 9.924, 18.246], [8.89, 8.836, 21.831], [0.095, 8.524, 17.723], [5.393, 5.024, 23.355], [7.132, 1.975, 19.23], [0.143, 7.167, 19.193], [7.139, 7.424, 21.347], [0.143, 6.171, 22.932], [0.138, 7.423, 21.347], [8.89, 7.466, 23.304], [5.405, 8.552, 19.751], [1.9, 9.813, 17.932], [5.392, 10.275, 23.354], [1.936, 4.544, 17.833], [1.847, 6.032, 19.322], [7.282, 3.266, 17.623], [8.874, 3.356, 19.685], [1.888, 7.465, 23.306], [6.98, 0.621, 17.639], [1.89, 8.835, 21.833], [7.142, 6.171, 22.931], [3.635, 7.423, 21.348], [3.595, 5.858, 17.502], [0.141, 0.922, 22.929], [0.14, 9.949, 21.541], [0.11, 1.909, 19.252], [5.398, 6.045, 19.319], [1.876, 0.837, 19.386], [7.266, 5.856, 17.522], [0.137, 2.173, 21.345], [5.44, 6.972, 15.138], [0.025, 3.196, 17.681], [8.904, 4.587, 18.004], [7.156, 7.162, 19.23], [8.89, 10.274, 23.355], [3.634, 2.173, 21.345], [5.408, 4.591, 17.863], [0.142, 4.7, 21.542], [1.891, 10.274, 23.355], [1.874, 3.342, 19.605], [5.388, 2.216, 23.3], [1.899, 8.53, 19.654], [3.615, 7.129, 19.234], [1.893, 5.023, 23.356], [3.641, 0.922, 22.93], [8.888, 2.216, 23.3], [3.641, 4.7, 21.541], [5.388, 7.466, 23.303], [8.891, 3.587, 21.829], [8.848, 0.814, 19.384], [7.141, 0.923, 22.928], [3.64, 9.949, 21.541], [0.116, 0.569, 17.606], [3.748, 0.558, 17.722], [5.39, 8.837, 21.83], [3.631, 1.954, 19.232], [7.136, 2.175, 21.344], [5.449, 3.356, 19.59], [8.897, 9.813, 17.916], [8.892, 5.025, 23.355], [8.846, 8.539, 19.647], [7.142, 4.702, 21.539], [3.756, 8.544, 17.798], [0.053, 9.277, 14.94], [8.112, 1.688, 15.796], [5.401, 0.816, 19.662], [6.5, 0.859, 12.582], [3.947, 7.756, 12.366], [1.101, 1.843, 16.029], [7.536, 7.664, 15.723], [3.749, 3.109, 15.156], [8.884, 7.518, 13.785], [2.032, 9.726, 15.992], [0.348, 5.5, 15.036], [4.576, 0.555, 13.583], [3.377, 7.717, 15.79], [5.432, 4.359, 15.816], [8.93, 6.008, 19.443]]}, "run_times": ["melt and quench of 2 cells with the learned potential PET-MAD, 64 runs (159 atoms): 2,047 to 5,089 s each on 4 vCPUs (AMD EPYC, Intel Xeon).", "r²SCAN relaxation, 128 runs (159 atoms): 94 to 1,174 s each on 16 vCPUs (AMD EPYC, Intel Xeon).", "HSE06 single point, 4 runs (159 atoms): 416 to 817 s each on 16 vCPUs (AMD EPYC, Intel Xeon)."]}